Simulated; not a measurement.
{"formula": "PbO2", "space_group": "I4_1/amd", "property": "band gap under pressure", "method": {"name": "r²SCAN, from cells of slightly less and more volume with the shape and atoms relaxed, at 0 K", "program": "dft", "known_error": "In our tests of r²SCAN on nine mostly stiff crystals without moments, the gap's dE/d ln V was on average 1.0 eV from the measured one and its dE/dP 7 meV per GPa, though a soft crystal's error per GPa can be many times that."}, "notes": ["The slopes leave out spin–orbit coupling, which can change them."], "caution": "The crystal's structure or ground state is in some doubt; see the notes after the results.", "structure": {"origin_choice": 2, "cell": {"a": 4.229, "c": 10.743}, "sites": [["Pb", "4a", 0, 0.75, 0.125], ["O", "8e", 0, 0.25, 0.0771]], "relaxed_in": "r²SCAN", "starting_structure": "a calculated one from the Open Quantum Materials Database"}, "values": {"gap_slope_with_pressure_meV_per_GPa": 23.7, "gap_slope_with_log_volume_eV": -2.66, "least_direct_gap_slope_with_log_volume_eV": -4.71, "hydrostatic_bulk_modulus_GPa": 112}, "measured": ["Measured on PbO2 (rutile type, P42/mnm): bulk modulus 175 GPa.", "Measured on PbO2 (P42/mnm): bulk modulus 170 GPa."], "ground_state": {"method": "r²SCAN", "program": "dft", "energy_above_hull_meV_per_atom": 76, "band_gap_eV": 0.17, "band_gap_with_spin_orbit_eV": 0.18, "magnetic_order": "none"}, "notes_on_the_results": {"notes": ["With 1% less and more volume (steps of 0.01 in ln V), and the shape and atoms relaxed, the pressure changes by +1.15 and −1.09 GPa, which is a bulk modulus of 112 GPa. Each 1% of volume changes a by 0.33% and c by 0.34%.", "The r²SCAN gap changes by +27 meV when squeezed and by −26 meV when stretched, so dE/d ln V is −2.66 eV and dE/dP is 23.7 meV per GPa.", "The least direct gap changes by +48 meV when squeezed and by −46 meV when stretched, so its dE/d ln V is −4.71 eV and its dE/dP is 42.0 meV per GPa.", "The remaining notes are on the crystal's structure and ground state.", "The crystal lies 76 meV per atom above another structure of this formula, a measured one (COD 9014175) in space group P4_2/mnm.", "In r²SCAN, a gap as narrow as this crystal's is often half the real one, or less."]}, "run_times": {"this_property": ["r²SCAN relaxation in a fixed cell, 5 runs (6 atoms, 400 k-points): from 8 s (1 step) to 12 s (3 steps) on 4 vCPUs (Intel Xeon), summing to 48 s.", "r²SCAN single point with band energies, 3 runs (6 atoms, 243 k-points, bands at 130 k-points): 10 s each on 4 vCPUs (Intel Xeon), summing to 30 s.", "Together these used 5.2 vCPU-minutes."]}}